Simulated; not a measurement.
{"film": "amorphous In–Ga–Zn oxide (In:Ga:Zn = 2:2:1)", "defect": "one added Cl", "series": "Added Cl atoms in amorphous In–Ga–Zn oxide (In:Ga:Zn = 2:2:1), from site to site", "method": "Plane-wave PAW DFT in our DFT code, at the one k-point (¼, ¼, ¼) and at the film's own fixed lattice. r²SCAN found the structures, with the middle of a smooth cutoff at 330 eV in the searches and then at 540 eV. HSE06, DD-PBE0 and HISS are single points at those structures, at 510 eV. DD-PBE0 has 1/ε∞ = 0.278 of exact exchange, by the film's calculated ε∞, and HISS is a double range-separated hybrid. An even number of electrons was relaxed without spin, and then tested for a lower magnetic state in r²SCAN, but not in the hybrids. \"HSE06, relaxed\" is no single point, but has each structure converged again in HSE06. At each charge DFT relaxed starting structures about the site. Where a first round of those gave a form of the wanted sort, with an even number of electrons, a learned potential proposed more. The lowest form of that sort was taken, which needn't be the lowest in the cell. Where hops were searched, it then settled, step by step, into any lower minimum that it reaches with its charge kept, either over less than 0.2 eV or, if that minimum is no hop away, by a way no higher than its lowest hop. The film wasn't annealed about it. Only the ion Cl⁻ was searched, between the film's atoms or in the place of an O that it pushes out. The first starts lay within about 3.5 Å of the chosen O, and were followed wherever they relaxed to. A formation energy has the Fermi level at the same method's conduction edge, counts Cl from ½Cl₂ at rest, and has Kumagai and Oba's correction for a charge's images. The edges are from a 2×2×2 mesh through Γ. Electrons that spread over more than a quarter of the atoms are the band's, and give no value. Atoms' charges and spins, lengths and harmonic wavenumbers are r²SCAN's, the last with all but the defect's own atoms held. A free energy adds the ideal gases, those atoms' modes and an O₂'s spin states, less the chosen O's three modes for each O of the film that those atoms include or replace, and no other change in the film's vibrations or edges. To see whether the glass itself had relaxed, each of r²SCAN's forms was undone and relaxed, which can miss a gain. A form one hop away wasn't, and may include one. It's the end of a hop that was recorded, and others may end lower. In, Ga and Zn count as bonded to O, F or N within 2.65, 2.35 and 2.5 Å, and to Cl within 0.35 more. Two anions are bonded within 2.1 Å, or 2.3 with Cl. A metal's count of O leaves out an added O₂. Its bond to O is broken or made if it passes that length by 0.15 Å on both sides. Coordinates are in Å from the middle of the defect's anions, or from the O that has most of a lone hole, as are a form's distances to the chosen site and to other forms. The film's change leaves out any atom that is added or taken out, with its bonds.", "film's_making": "The film is modelled by 8 cubic, periodic and stoichiometric cells of 168 atoms, with no surface and no hydrogen of their own. A learned potential cooled each from a melt, at 10 K/ps from 1,900 to 700 K, at no pressure. r²SCAN relaxed the cells to zero pressure, though a cube keeps a shear stress of about 1 GPa, and aged them: it put a vacancy (neutral, and +2) or a proton at each O, or a hydride beside each metal atom, relaxed, undid that and relaxed again, and kept any form that was over 0.04 eV lower with no O–O or metal–metal bond. A wider search can still find lower ones. A sputtered or ALD film isn't made so, and its structure may differ.", "known_errors": "At 30 sites of ten such defects in three compositions, r²SCAN's search was repeated with up to twice the starts and other random shakes. Of their 55 forms, 51 kept their energy within 0.05 eV. The other four differed by 0.3 to 0.5 eV (20 to 35% of r²SCAN's mean gap), two each way, so a search can miss a lower form. In cells four times as large, relaxed again in r²SCAN at the lower cutoff and with no new search, 55 formation energies moved by 0.13 eV, and 39 levels by 0.12 (root mean squares; both about 9% of that gap). Those of charged added O, of two holes and of two trapped electrons moved by up to 0.5. At the same structures, 16 r²SCAN levels differed in VASP by 0.04 eV, and 47 formation energies by 0.08 (root mean squares; 3 and 6% of that gap).", "lab_check": "No energy or level of this defect in an amorphous film was compared with a measurement, so those and their trends with composition are unchecked. In crystals, the enthalpies of making ZnCl₂, GaCl₃ and InCl₃ from their metals' oxides and Cl₂, with O₂ given off, were compared with measured ones, at 298 K and with r²SCAN's harmonic modes. HSE06's were 0.06 eV off for each Cl (a root mean square; 25% of these small enthalpies), within our bar of 0.2 eV, r²SCAN's 28%, DD-PBE0's 24% and HISS's 9%. HSE06's changes between metals were off by 12% of the measured changes, within our bar of 50%. None has dispersion, which would lower these open crystals, so errors may cancel there. HSE06's gap of amorphous InGaZnO₄ is 21% under measured ones, and DD-PBE0's and HISS's are 8 to 9% over.", "cell": {"atoms": "In28 Ga28 Zn14 O98", "side_Å": 13.03, "film's_density_g/cm³": 5.88}, "site": "cell 6, site 84, an O that was chosen at random, apart from its cell's others", "cell's_gap_eV": {"r²SCAN": 1.48, "HSE06": 2.6, "DD-PBE0": 3.57, "HISS": 3.51, "HSE06, relaxed": 2.67}, "calculated_static_permittivity_in_the_correction": 12.5, "charges": [{"charge": "−1", "starting_structures": "45", "it_is": "a chloride ion", "its_anions": [{"atom": "Cl", "its_metals_(and_how_many_O_each_has)": "In at 2.60 Å (5 O), In at 2.61 Å (5 O), In at 2.65 Å (5 O), In at 2.86 Å (5 O)", "Bader_charge_e": -0.66}], "from_the_chosen_site_Å": 4.38, "film's_change": {"furthest_move": "O by 0.89 Å", "move_over_0.5_Å": "6 O and 1 In", "bonds_broken": "2 In–O, 1 Ga–O and 1 Zn–O", "bonds_made": "3 In–O and 1 Zn–O"}, "atoms_within_3.5_Å_xyz": "Cl 0.00 0.00 0.00; In 1.94 -1.65 -0.53; In -0.08 2.60 0.02; In -2.58 -0.10 -0.59; O 1.12 -1.00 -2.42; In -1.07 0.35 2.63; O -2.44 -0.66 1.38; O 0.92 -0.10 2.80; O -0.87 2.23 -1.89; O -0.33 2.27 2.07; O 3.03 0.15 -1.02; O -2.51 2.06 0.15; O -2.00 -1.12 -2.49; O 0.97 -3.36 0.01", "its_own_atoms'_wavenumbers_cm⁻¹": [277, 192, 187], "formation_energy_eV": {"r²SCAN": -0.82, "HSE06": -0.82, "DD-PBE0": -1.36, "HISS": -1.7, "HSE06, relaxed": -0.88}, "of_which_the_images'_correction_in_r²SCAN_eV": 0.12, "to_add_for_a_free_energy_eV": {"against": "1 bar of Cl₂"}}], "note_on_the_runs": "A run of rough relaxations has up to four, with the time of all and the steps of the longest.", "run_times": ["rough r²SCAN relaxations of a search, in our DFT code, 14 runs (168 to 169 atoms): 78 to 1,316 s each on 4 vCPUs (AMD EPYC, Intel Xeon).", "relaxations with a learned potential, and not DFT (169 atoms): 8 s on one shared H100.", "r²SCAN relaxation and single point, in our DFT code, 2 runs (168 to 169 atoms): 297 to 550 s each on 8 vCPUs (AMD EPYC, Intel Xeon).", "single points in HSE06, DD-PBE0, HISS, with the search for lower states, in our DFT code (169 atoms): 49 s on one H100.", "HSE06 relaxation and single point, in our DFT code (169 atoms): 27 s on one H100.", "r²SCAN force constants by finite differences, in our DFT code, 2 runs (168 to 169 atoms): 188 to 216 s each on 8 vCPUs (AMD EPYC).", "the molecule Cl₂ in each method, with its modes, in our DFT code (2 atoms): 482 s on 8 vCPUs (Intel Xeon).", "rough r²SCAN relaxations of a search, in our DFT code (168 atoms): 37 s on 8 vCPUs (AMD EPYC).", "single points in HSE06, DD-PBE0, HISS, with the search for lower states, in our DFT code (168 atoms): 38 s on one H200.", "HSE06 relaxation and single point, in our DFT code (168 atoms): 22 s on one H200.", "single points in r²SCAN, HSE06, DD-PBE0, HISS, with the search for lower states, in our DFT code (168 atoms): 126 s on one H200.", "single points in HSE06, with the search for lower states, in our DFT code (168 atoms): 36 s on one H200."]}